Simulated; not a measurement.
{"formula": "LaI3", "space_group": "Cmcm", "property": "lattice thermal conductivity", "of": {"temperature_K": 300}, "method": {"name": "the phonons' Boltzmann equation with three-phonon, four-phonon and isotope scattering, and wave-like tunnelling between branches, on forces from r²SCAN+rVV10", "program": "Our DFT code, phono3py 4.13 and FourPhonon 1.3, with our own scripts for the force constants", "known_error": "In our test of r²SCAN+rVV10 near 300 K on 14 crystals of layers or chains, and none of molecules, it was typically a factor of 1.4 from the measured value, and mostly too high."}, "notes": ["The conductivity is a mean over directions, for the perfect lattice as it is at 0 K, whether or not that survives to this temperature.", "The force constants were fitted to the forces in 140 randomly displaced supercells, with Born charges found by perturbation theory in our DFT code with r²SCAN.", "Across weak bonds the value is the least sure: in three layered crystals, other random supercells moved it by 11 to 24%, and the ratio of the best direction to the worst by up to 37%.", "The strongest bonds set the cubic forces' share, which says little of a loosely held atom.", "The carriers' medians are weighted by the heat that each mode carries, and that of the free path needn't be the product of the other two. These medians follow whichever modes still carry the heat, so more scattering can raise them.", "The carriers' speed along a direction is only its part that way, and the figures that name no direction are of the mean.", "Branches are counted from the lowest at each wavevector.", "The phonons' mesh has 1,330 wavevectors, and a listed mode's share of the heat is that of all its equivalent wavevectors together. The modes nearest Γ also stand for the longer waves that the mesh misses, so their shares, and those of the lowest frequencies, depend on the mesh.", "Tunnelling between branches is in the conductivity, and is left out of the shares of the heat and of the medians.", "An element's sites are numbered in the order in which the structure lists them.", "Wavevectors q are in the reciprocal axes of the conventional cell. After ≡ comes the shortest equivalent one.", "The values leave out spin–orbit coupling.", "The remaining notes are on the crystal's structure and ground state.", "The gap of a halide in r²SCAN+rVV10 is typically 25 to 35% too narrow, by our tests.", "With spin–orbit coupling a gap in r²SCAN+rVV10 is usually too narrow, so it needn't be nearer the real one than the gap without."], "structure": {"cell": {"a": 4.43, "b": 14.004, "c": 10.072}, "sites": [["La", "4c", 0, 0.243, 0.25], ["I", "4c", 0, 0.5789, 0.25], ["I", "8f", 0, 0.144, 0.5645]], "relaxed_in": "r²SCAN+rVV10", "starting_structure": "a calculated one from the Materials Project"}, "values": {"conductivity_W_per_m_K": 1.4, "conductivity_by_axis_W_per_m_K": {"a": 2.0, "b": 0.49, "c": 1.6}, "isotopically_pure_conductivity_W_per_m_K": 1.4, "conductivity_in_100_nm_grains_W_per_m_K": 1.1, "conductivity_by_axis_within_one_100_nm_grain_W_per_m_K": {"a": 1.6, "b": 0.32, "c": 1.4}, "frequency_below_which_heat_is_carried_in_100_nm_grains_cm-1": {"50%": 39, "90%": 105}, "percent_of_heat_by_the_lowest_three_branches_in_100_nm_grains": 54, "lattice_thermal_diffusivity_mm2_per_s": 1.3, "isochoric_heat_capacity_MJ_per_m3_K": 1.04, "heat_carriers": {"median_free_path_nm": 12, "median_speed_km_per_s": 1.3, "median_lifetime_ps": 9.2, "percent_of_heat_capacity_that_carries_half_the_heat": 3.3}, "heat_carriers_along_the_best_direction": {"median_speed_km_per_s": 1.2, "median_lifetime_ps": 9.5, "percent_of_heat_capacity_that_carries_half_the_heat": 1.9}, "heat_carriers_along_the_worst_direction": {"median_speed_km_per_s": 0.89, "median_lifetime_ps": 27, "percent_of_heat_capacity_that_carries_half_the_heat": 0.25}, "frequency_below_which_heat_is_carried_cm-1": {"50%": 32, "90%": 94}, "percent_of_heat_by_frequency_cm-1": {"0 to 20": 29, "20 to 40": 32, "40 to 60": 16, "60 to 80": 9, "80 to 100": 6, "100 to 120": 4, "over 120": 5}, "percent_of_heat_by_branch": {"1": 21, "2": 17, "3": 24, "4": 7, "5": 6, "6": 2, "7 to 24": 23}, "modes_that_carry_the_most_heat": [{"branch": 3, "at": "q = (1/19, 0, 0)", "equivalent_wavevectors": 2, "frequency_cm-1": 12, "speed_km_per_s": 3.0, "lifetime_ps": 150, "percent_of_heat": 3.2}, {"branch": 3, "at": "q = (1/19, 1/5, 0)", "equivalent_wavevectors": 4, "frequency_cm-1": 15, "speed_km_per_s": 2.6, "lifetime_ps": 53, "percent_of_heat": 1.7}, {"branch": 3, "at": "q = (0, 1/5, 0)", "equivalent_wavevectors": 2, "frequency_cm-1": 10, "speed_km_per_s": 2.0, "lifetime_ps": 140, "percent_of_heat": 1.7}, {"branch": 3, "at": "q = (1/19, 1/5, 1/7)", "equivalent_wavevectors": 8, "frequency_cm-1": 21, "speed_km_per_s": 2.9, "lifetime_ps": 20, "percent_of_heat": 1.4}, {"branch": 1, "at": "q = (1/19, 1/5, 0)", "equivalent_wavevectors": 4, "frequency_cm-1": 8, "speed_km_per_s": 1.3, "lifetime_ps": 170, "percent_of_heat": 1.3}, {"branch": 2, "at": "q = (1/19, 0, 0)", "equivalent_wavevectors": 2, "frequency_cm-1": 8, "speed_km_per_s": 1.9, "lifetime_ps": 130, "percent_of_heat": 1.1}, {"branch": 3, "at": "q = (1/19, 0, 1/7)", "equivalent_wavevectors": 4, "frequency_cm-1": 19, "speed_km_per_s": 3.1, "lifetime_ps": 22, "percent_of_heat": 1.0}, {"branch": 2, "at": "q = (1/19, 1/5, 0)", "equivalent_wavevectors": 4, "frequency_cm-1": 9, "speed_km_per_s": 1.7, "lifetime_ps": 69, "percent_of_heat": 1.0}], "heat_capacity_weighted_anharmonic_linewidth_percent_of_frequency": 2.4, "cubic_forces_at_classical_thermal_displacements_percent_of_harmonic": 18, "four_phonon_percent_of_heat_carrying_phonons_scattering": 7, "tunnelling_percent_of_conductivity": 6}, "ground_state": {"method": "r²SCAN+rVV10", "program": "our DFT code", "energy_above_hull_meV_per_atom": 0, "magnetic_order": "none"}, "repeats": [{"of": "the phonons' Boltzmann equation", "report": ["Lattice thermal conductivity at 300 K: 1.40 W/(m K), as a mean over directions. phono3py solved the phonons' Boltzmann equation with three-phonon and isotope scattering, and FourPhonon's rates of four-phonon scattering. The force constants were fitted to the forces of VASP's r²SCAN+rVV10 in 140 randomly displaced supercells, with Born charges found by perturbation theory in our DFT code with r²SCAN. VASP repeated the displaced supercells, on our DFT code's structure, and its restoring forces differ by 0.6%. The whole fit was made again, to its forces alone.", "It is 2.06 along a, 0.50 along b and 1.64 along c. Across weak bonds the value is the least sure: in three layered crystals, other random supercells moved it by 11 to 24%, and the ratio of the best direction to the worst by up to 37%.", "The heat capacity is 1.04 MJ/(m³ K). In displacements as large as classical thermal motion's, the cubic forces are 18% of the harmonic ones. The strongest bonds set that figure, which says little of a loosely held atom. Over all the modes, most of which carry little heat, the phonons' widths are on average 2.4% of their frequencies. Four-phonon collisions make 7% of the scattering of those that carry the heat.", "Half of the heat is carried by phonons below 32 cm⁻¹, and nine tenths below 94, in a spectrum that reaches 161. Half is carried by free paths of over 12 nm, in modes that hold 3.2% of the heat capacity. Half is carried by phonons that are faster than 1.3 km/s, and half by those that live longer than 9.4 ps. These medians follow whichever modes still carry the heat, so more scattering can raise them. Those figures are of the mean over directions. In the worst one, half of the heat is carried by modes that hold 0.26% of the heat capacity, and the carriers' velocities have a median component that way of 0.91 km/s, and their lifetimes a median of 28 ps. In the best, those are 1.8%, 1.2 km/s and 9.7 ps.", "It would be 7% higher without four-phonon scattering, the same with one isotope of each element, and 1% lower by relaxation times, which treat every collision as resisting the flow. Tunnelling between modes gives 6% of it, or 0.09 W/(m K), which is left out of the shares of the heat above. Our own correction for the longest sound waves, which phono3py's mesh samples poorly, gives 7% of it. In grains of 100 nm, whose walls scatter every phonon, it is 1.10 W/(m K), or 79% as much. That includes 0.09 W/(m K) of tunnelling, which was calculated again with the walls' scattering added to the modes' widths. Tunnelling isn't calculated again for the mean values without four-phonon scattering and with one isotope of each element, but is held at 0.09 W/(m K).", "Any Born charges are our DFT code's, and the same programs solved the Boltzmann equation for both."], "run_times": {"this_calculation": ["phono3py and FourPhonon, phonon Boltzmann transport with three-phonon scattering and randomly sampled four-phonon processes, after a fit of force constants to given forces (8 atoms, 1,330 three-phonon q-points): 5.7 min on 16 vCPUs (AMD EPYC)."]}}], "notes_on_the_results": {"notes": ["The conductivity would be 8% higher without four-phonon scattering, and 1% lower in the relaxation-time approximation.", "Our own correction for the longest sound waves, which phono3py's mesh samples poorly, gives 7% of the conductivity.", "The grains' walls are taken to scatter every phonon. The conductivity in grains includes 0.09 W/(m K) of tunnelling, which was calculated again with the walls' scattering added to the modes' widths. The values by axis within one grain include tunnelling.", "Tunnelling isn't calculated again for the mean values without four-phonon scattering and with one isotope of each element, but is held at 0.09 W/(m K).", "By the fitted force constants, the lowest optical mode at Γ is 45 cm⁻¹, moving the atoms mostly along b, with 58% of its kinetic energy on I (41% on I1 and 17% on I2) and 42% on La; and the lowest mode of the waves that double the cell, at the zone-boundary point q = (1, 0, 0) ≡ (0, 1, 0), is 17 cm⁻¹, moving the atoms mostly along c, with 71% of its kinetic energy on I (45% on I2 and 25% on I1) and 29% on La. Under 40 cm⁻¹ the fit can be off by tens of cm⁻¹, and can hide a weak instability. A mode can be low because its atoms are heavy, so these shares needn't show which atom is held most loosely.", "A separate calculation of its harmonic spectrum, by frozen waves, found no imaginary mode at its own wavevectors."]}, "run_times": {"this_property": ["Our DFT code, r²SCAN+rVV10 single point, 44 runs: from 10 s (40 atoms, 3 k-points) to 17 s (40 atoms, 6 k-points) on 16 vCPUs (AMD EPYC), summing to 9.7 min.", "Our DFT code, r²SCAN+rVV10 single point, 100 runs: from 14 s (24 atoms, 3 k-points) to 37 s (24 atoms, 2×2×2 k-mesh) on 4 vCPUs, summing to 42 min.", "Our DFT code, r²SCAN DFPT permittivity and Born charges with their ground state (8 atoms, 48 k-points, further k-points of its own for the field's response): 17 s on 16 vCPUs (AMD EPYC).", "phono3py and FourPhonon, phonon Boltzmann transport with three-phonon scattering and randomly sampled four-phonon processes, after a fit of force constants to given forces (8 atoms, 1,330 three-phonon q-points): 4.0 min on 16 vCPUs (AMD EPYC)."]}}